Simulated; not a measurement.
{"series": "Wet etching by water, with 1 further water molecule: Si(GeH₃)–GeH₃, with H or OH on the centre", "what_changes": "the number of OH groups on the centre", "about": "These values are gathered from the members' own records, and the series may have further members that aren't given here. A pair of members is compared in the methods that have both. The methods disagree on it if two put it in opposite orders, each by more than any stated margin, and it's otherwise too close to tell if one is within that margin. Signs are counted likewise. A percentage is null where the mean size is within the margin. Agreement between methods doesn't show that they're right.", "quantities": [{"quantity": "the free-energy barrier at 25 °C, in kJ/mol, as the largest rise from the separate reactants, their complex or an intermediate", "methods_and_checks": ["Each cluster is a free molecule, whose name gives the bond that breaks after a dash, or as atoms 1 and 2 of its SMILES, and one step's rate isn't a film's etch rate. The functionals' values are def2-TZVPD single points by PySCF 2.15.1, in SMD water unless another continuum is named, on B3LYP-D4's structures, which a learned potential proposed, and with B3LYP-D4's vibrations. Any CCSD(T) is Psi4 1.11's DLPNO, with MP2's correction to the basis limit and ωB97M-V's solvation. The separate reactants are the cluster alone, and the etchant with its waters, each at 1 mol/L but for water, which is pure. Every method's barrier is along the path whose top is the lowest found by ωB97M-V, though it may start from a minimum beside that path, and every method's highest free energy is on that same path, which needn't be the lowest by the other methods. These calculations missed their check against measurements. ωB97M-V's barriers are 13 kJ/mol (17%) off on average for molecules in water, and order 49 of 53 clearly different pairs rightly, but its differences are about as far off as the measured ones are large. Against films' etch rates it's 27 kJ/mol (30%) off for Si, Ge and their compounds, and 44 (54%) too low for metals' oxides. It orders only 24 of 35 clear pairs of films rightly, and wrongly makes nitride faster than silica in dilute HF, and Ge slower than Si in H₂O₂."], "members": [{"member": "SiH₂(GeH₃)–GeH₃", "note": "Direct.", "ωB97M-V": 142.5, "PBE0-D3(BJ)": 141.6, "r²SCAN-D4": 136.5, "LC-ωPBE-D3(BJ)": 158.5, "CCSD(T)": 153.9, "ωB97M-V in C-PCM": 143.4}, {"member": "Si(GeH₃)(OH)₂–GeH₃", "note": "Direct.", "ωB97M-V": 87.5, "PBE0-D3(BJ)": 89.1, "r²SCAN-D4": 79.6, "LC-ωPBE-D3(BJ)": 106.0, "ωB97M-V in C-PCM": 93.7}], "agreement": {"margin": 4.0, "all methods": {"on_each_member's_sign": {"agree": 2, "disagree": 0}, "on_each_pair's_order": {"agree": 1, "disagree": 0}}, "PBE0-D3(BJ) against ωB97M-V": {"on_each_member's_sign": {"agree": 2, "disagree": 0}, "on_each_pair's_order": {"agree": 1, "disagree": 0}, "mean_difference": 0.35, "mean_absolute_difference_as_percent_of_the_mean_size": 1.1, "mean_absolute_difference_in_changes_between_members_as_percent_of_their_mean_size": 4.5}, "r²SCAN-D4 against ωB97M-V": {"on_each_member's_sign": {"agree": 2, "disagree": 0}, "on_each_pair's_order": {"agree": 1, "disagree": 0}, "mean_difference": -6.95, "mean_absolute_difference_as_percent_of_the_mean_size": 6.0, "mean_absolute_difference_in_changes_between_members_as_percent_of_their_mean_size": 3.5}, "LC-ωPBE-D3(BJ) against ωB97M-V": {"on_each_member's_sign": {"agree": 2, "disagree": 0}, "on_each_pair's_order": {"agree": 1, "disagree": 0}, "mean_difference": 17.2, "mean_absolute_difference_as_percent_of_the_mean_size": 15.0, "mean_absolute_difference_in_changes_between_members_as_percent_of_their_mean_size": 4.5}, "ωB97M-V in C-PCM against ωB97M-V": {"on_each_member's_sign": {"agree": 2, "disagree": 0}, "on_each_pair's_order": {"agree": 1, "disagree": 0}, "mean_difference": 3.55, "mean_absolute_difference_as_percent_of_the_mean_size": 3.1, "mean_absolute_difference_in_changes_between_members_as_percent_of_their_mean_size": 9.6}}}, {"quantity": "the path's highest free energy above the separate reactants at 25 °C, in kJ/mol", "methods_and_checks": ["Each cluster is a free molecule, whose name gives the bond that breaks after a dash, or as atoms 1 and 2 of its SMILES, and one step's rate isn't a film's etch rate. The functionals' values are def2-TZVPD single points by PySCF 2.15.1, in SMD water unless another continuum is named, on B3LYP-D4's structures, which a learned potential proposed, and with B3LYP-D4's vibrations. Any CCSD(T) is Psi4 1.11's DLPNO, with MP2's correction to the basis limit and ωB97M-V's solvation. The separate reactants are the cluster alone, and the etchant with its waters, each at 1 mol/L but for water, which is pure. Every method's barrier is along the path whose top is the lowest found by ωB97M-V, though it may start from a minimum beside that path, and every method's highest free energy is on that same path, which needn't be the lowest by the other methods. These calculations missed their check against measurements. ωB97M-V's barriers are 13 kJ/mol (17%) off on average for molecules in water, and order 49 of 53 clearly different pairs rightly, but its differences are about as far off as the measured ones are large. Against films' etch rates it's 27 kJ/mol (30%) off for Si, Ge and their compounds, and 44 (54%) too low for metals' oxides. It orders only 24 of 35 clear pairs of films rightly, and wrongly makes nitride faster than silica in dilute HF, and Ge slower than Si in H₂O₂."], "members": [{"member": "SiH₂(GeH₃)–GeH₃", "ωB97M-V": 142.5, "PBE0-D3(BJ)": 141.6, "r²SCAN-D4": 136.5, "LC-ωPBE-D3(BJ)": 158.5, "CCSD(T)": 153.9, "ωB97M-V in C-PCM": 143.4}, {"member": "Si(GeH₃)(OH)₂–GeH₃", "ωB97M-V": 87.5, "PBE0-D3(BJ)": 89.1, "r²SCAN-D4": 79.6, "LC-ωPBE-D3(BJ)": 106.0, "ωB97M-V in C-PCM": 93.7}], "agreement": {"margin": 4.0, "all methods": {"on_each_member's_sign": {"agree": 2, "disagree": 0}, "on_each_pair's_order": {"agree": 1, "disagree": 0}}, "PBE0-D3(BJ) against ωB97M-V": {"on_each_member's_sign": {"agree": 2, "disagree": 0}, "on_each_pair's_order": {"agree": 1, "disagree": 0}, "mean_difference": 0.35, "mean_absolute_difference_as_percent_of_the_mean_size": 1.1, "mean_absolute_difference_in_changes_between_members_as_percent_of_their_mean_size": 4.5}, "r²SCAN-D4 against ωB97M-V": {"on_each_member's_sign": {"agree": 2, "disagree": 0}, "on_each_pair's_order": {"agree": 1, "disagree": 0}, "mean_difference": -6.95, "mean_absolute_difference_as_percent_of_the_mean_size": 6.0, "mean_absolute_difference_in_changes_between_members_as_percent_of_their_mean_size": 3.5}, "LC-ωPBE-D3(BJ) against ωB97M-V": {"on_each_member's_sign": {"agree": 2, "disagree": 0}, "on_each_pair's_order": {"agree": 1, "disagree": 0}, "mean_difference": 17.2, "mean_absolute_difference_as_percent_of_the_mean_size": 15.0, "mean_absolute_difference_in_changes_between_members_as_percent_of_their_mean_size": 4.5}, "ωB97M-V in C-PCM against ωB97M-V": {"on_each_member's_sign": {"agree": 2, "disagree": 0}, "on_each_pair's_order": {"agree": 1, "disagree": 0}, "mean_difference": 3.55, "mean_absolute_difference_as_percent_of_the_mean_size": 3.1, "mean_absolute_difference_in_changes_between_members_as_percent_of_their_mean_size": 9.6}}}, {"quantity": "the free energy of the whole reaction with the neutral reagent, between separate molecules with no explicit water at 25 °C, in kJ/mol", "methods_and_checks": ["Each cluster is a free molecule, whose name gives the bond that breaks after a dash, or as atoms 1 and 2 of its SMILES, and one step's rate isn't a film's etch rate. The functionals' values are def2-TZVPD single points by PySCF 2.15.1, in SMD water unless another continuum is named, on B3LYP-D4's structures, which a learned potential proposed, and with B3LYP-D4's vibrations. Any CCSD(T) is Psi4 1.11's DLPNO, with MP2's correction to the basis limit and ωB97M-V's solvation. The separate reactants are the cluster alone, and the etchant with its waters, each at 1 mol/L but for water, which is pure.", "Against eight measured equilibria, ωB97M-V's net reactions are 28 kJ/mol (109%) too favourable for the four in which HF replaces a borate's OH, and 6 (47%) off on average for the rest."], "members": [{"member": "SiH₂(GeH₃)–GeH₃", "ωB97M-V": -59.7, "PBE0-D3(BJ)": -43.1, "r²SCAN-D4": -55.2, "LC-ωPBE-D3(BJ)": -50.8, "CCSD(T)": -54.7, "ωB97M-V in C-PCM": -63.8}, {"member": "Si(GeH₃)(OH)₂–GeH₃", "ωB97M-V": -110.1, "PBE0-D3(BJ)": -94.5, "r²SCAN-D4": -108.8, "LC-ωPBE-D3(BJ)": -100.9, "CCSD(T)": -106.2, "ωB97M-V in C-PCM": -114.1}], "agreement": {"margin": 4.0, "all methods": {"on_each_member's_sign": {"agree": 2, "disagree": 0}, "on_each_pair's_order": {"agree": 1, "disagree": 0}}, "PBE0-D3(BJ) against ωB97M-V": {"on_each_member's_sign": {"agree": 2, "disagree": 0}, "on_each_pair's_order": {"agree": 1, "disagree": 0}, "mean_difference": 16.1, "mean_absolute_difference_as_percent_of_the_mean_size": 19.0, "mean_absolute_difference_in_changes_between_members_as_percent_of_their_mean_size": 2.0}, "r²SCAN-D4 against ωB97M-V": {"on_each_member's_sign": {"agree": 2, "disagree": 0}, "on_each_pair's_order": {"agree": 1, "disagree": 0}, "mean_difference": 2.9, "mean_absolute_difference_as_percent_of_the_mean_size": 3.4, "mean_absolute_difference_in_changes_between_members_as_percent_of_their_mean_size": 6.3}, "LC-ωPBE-D3(BJ) against ωB97M-V": {"on_each_member's_sign": {"agree": 2, "disagree": 0}, "on_each_pair's_order": {"agree": 1, "disagree": 0}, "mean_difference": 9.05, "mean_absolute_difference_as_percent_of_the_mean_size": 10.7, "mean_absolute_difference_in_changes_between_members_as_percent_of_their_mean_size": 0.6}, "CCSD(T) against ωB97M-V": {"on_each_member's_sign": {"agree": 2, "disagree": 0}, "on_each_pair's_order": {"agree": 1, "disagree": 0}, "mean_difference": 4.45, "mean_absolute_difference_as_percent_of_the_mean_size": 5.2, "mean_absolute_difference_in_changes_between_members_as_percent_of_their_mean_size": 2.2}, "ωB97M-V in C-PCM against ωB97M-V": {"on_each_member's_sign": {"agree": 2, "disagree": 0}, "on_each_pair's_order": {"agree": 1, "disagree": 0}, "mean_difference": -4.05, "mean_absolute_difference_as_percent_of_the_mean_size": 4.8, "mean_absolute_difference_in_changes_between_members_as_percent_of_their_mean_size": 0.2}}}]}